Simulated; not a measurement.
{"formula": "La2BiSb", "space_group": "R-3m", "property": "phonon-limited electrical resistivity", "method": {"name": "An attempt at harmonic phonons and their coupling to the electrons by linear response in r²SCAN, without spin–orbit coupling, and then at the Boltzmann equation, whose result our own script scales to the converged plasma energy", "program": "dft"}, "notes": ["Bi and Sb are ordered here on sites with like surroundings, over which a real sample may mix them at random. The resistivity is the ordered model's. Scattering by disorder is left out, and can far outweigh the phonons', so the disordered alloy's may be many times higher.", "Spin–orbit coupling is left out, which may matter with Bi.", "The second relaxation and the linear response have no dispersion forces."], "caution": "Some of these results are doubtful; see the notes after them.", "values": {"resistivity_300K_microohm_cm": null}, "structure": {"cell": {"a": 4.651, "c": 22.792}, "sites": [["La", "6c", 0, 0, 0.2486], ["Bi", "3a", 0, 0, 0], ["Sb", "3b", 0, 0, 0.5]], "relaxed_in": "r²SCAN+rVV10", "starting_structure": "a calculated one from the Alexandria database"}, "ground_state": {"method": "r²SCAN+rVV10", "program": "dft", "energy_above_hull_meV_per_atom": 0, "magnetic_order": "none"}, "notes_on_the_results": {"notes": ["No value is given. It is a semimetal or a poor metal, with a plasma energy of 0.8 eV in r²SCAN, whose few carriers depend too much on the functional and the mesh.", "The run's numbers follow all the same. They may be far off.", "The DFT code relaxed the crystal again in r²SCAN, where its volume is 1.6% larger. Linear response gave its harmonic phonons and their coupling to the electrons, on a mesh that stands for a supercell 13 Å wide. The electrons' smearing of 0.4 eV, with which the phonons were calculated, can hide a weak charge-density wave. For the sums over the Fermi surface, the phonons and their coupling were interpolated onto a much denser mesh.", "By the Boltzmann equation, phonons give a perfect crystal 109 μΩ cm at 300 K, as the inverse of its mean conductivity. It is 110 in the plane of a and b, and 108 along c.", "Carriers, in r²SCAN: a plasma energy of 0.81 eV, 0.07 states per eV per atom at the Fermi level, and a root mean square speed of 0.37 × 10⁶ m/s. The plasma energy is a root mean square over directions. It is 0.804 in the plane of a and b, and 0.814 along c. The density of states is averaged over much less than 0.1 eV, and a mean over that range differs from it.", "Scattering: λ = 0.07, and λ_tr = 0.07 with each collision counted by how much it turns the current. Half of λ_tr comes from phonons under 14.4 meV. The lifetime, by Drude's formula, is 68.6 fs.", "In μΩ cm, the resistivity is 1207 λ_tr over the square of the plasma energy in eV, times 0.98 for how fully 300 K excites the phonons, and times 0.87 for the rest: the current favours the states that scatter least, and the bands change within kT of the Fermi level. With only the temperature and the phonons' excitation changed, as in Ziman's formula, it rises by 0.349% per K at 300 K, and falls to 20.8 μΩ cm at 77 K, where that formula errs high. Half of the resistivity at 77 K comes from phonons under 14.3 meV.", "The mean free path, weighted by the current, is 26.9 nm. A square wire 8 nm wide along a, the best of three directions at right angles, would have 467 μΩ cm, if its walls scatter every electron diffusely. Wires in other directions may differ: in our two tests on cubic metals, they gave up to 7% more in NiAl, and about twice as much in ReO₃.", "By Drude's formula, the resistivity is scaled from the plasma energy on the Fermi surface's mesh to the converged one. The mean free path isn't scaled, and its change with the mesh isn't given. With an eighth of the points on the mesh for the Fermi surface, the resistivity comes out 12% lower, and changes by up to 12% along single directions, and the wire's differs by 3%. That is usually mostly the coarser mesh's own error, and no error bar. The full mesh's density of states is within 3% of the converged one. The phonons' own mesh wasn't refined. At q = (0, 0, 1.5) and q = (0.5, 0, 0.5) in the reciprocal axes of the cell that is given, where a distortion would double the primitive cell, the phonons are merely interpolated, so an instability there could be missed.", "The remaining notes are on the crystal's structure and ground state.", "Spin–orbit coupling takes the ground state's density of states at the Fermi level from 0.08 to 0.14 per eV per atom."], "on_the_method": {"known_error": "In our tests it gave 0.35 to 1.6 times the measured resistivities of 37 compounds, and typically 0.85 times. Those runs had passed the checks that this one failed."}}, "run_times": {"this_property": ["r²SCAN single point (4 atoms, 64 k-points): 6 s on 4 vCPUs (Intel Xeon).", "r²SCAN relaxation (4 atoms, 256 k-points, 5 steps): 16 s on 4 vCPUs (Intel Xeon).", "r²SCAN relaxation (4 atoms, 1,372 k-points, 2 steps): 22 s on 16 vCPUs (Intel Xeon).", "r²SCAN DFPT electron–phonon coupling with its ground state, Boltzmann resistivity and Eliashberg equations (4 atoms, 432 k-points, 16-point q-mesh, 3,456-point fine k- and q-mesh): 22 min on 60 vCPUs (Intel Xeon).", "Together these used 22 vCPU-hours."]}}